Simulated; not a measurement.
{"formula": "TlCuTeSe3", "space_group": "Cmcm", "property": "band gap", "method": {"name": "HSE06, without phonons or spin–orbit coupling, but for the values that name the coupling", "program": "dft", "known_error": "In our tests HSE06 closed several narrow gaps, of up to 0.3 eV, and an optical one of 0.75 eV. A zero can also be false where the real crystal has a lower symmetry."}, "notes": ["The calculation keeps the crystal's symmetry, so it could miss a gap that needs orbitals or charges to order, or atoms to pair."], "structure": {"cell": {"a": 4.024, "b": 13.055, "c": 11.18}, "sites": [["Tl", "4c", 0, 0.271, 0.25], ["Cu", "4c", 0, 0.582, 0.25], ["Te", "4a", 0, 0, 0], ["Se", "4c", 0, 0.9681, 0.25], ["Se", "8f", 0, 0.3556, 0.5459]], "relaxed_in": "r²SCAN+rVV10", "starting_structure": "a calculated one from the Alexandria database"}, "values": {"band_gap_eV": 0.0, "band_gap_with_spin_orbit_eV": 0.0}, "ground_state": {"method": "r²SCAN+rVV10", "program": "dft", "energy_above_hull_meV_per_atom": 24, "band_gap_eV": 0.0, "band_gap_with_spin_orbit_eV": 0.0, "magnetic_order": "none"}, "notes_on_the_results": {"notes": ["When HSE06 is made self-consistent with spin–orbit coupling, there is still no gap."]}, "run_times": {"this_property": ["HSE06 single point with band energies (12 atoms, 81 k-points, bands at 10 k-points): 57 s on 16 vCPUs (Intel Xeon).", "HSE06 single point (12 atoms, 81 k-points): 59 s on 16 vCPUs (Intel Xeon).", "r²SCAN+SOC single point with band energies (12 atoms, 96 k-points, with a search for the band edges over many further k-points): 47 s on 16 vCPUs (Intel Xeon).", "HSE06+SOC single point with band energies (12 atoms, 81 k-points, bands at 4 k-points): 5.7 min on 16 vCPUs (Intel Xeon).", "r²SCAN single point, 2 runs (12 atoms): 17 s (40 k-points) and 50 s (288 k-points) on 4 vCPUs (Intel Xeon).", "r²SCAN single point with band energies (12 atoms, 180 k-points, bands at 160 k-points): 10 s on 16 vCPUs (AMD EPYC).", "Together these used 2.4 vCPU-hours."]}}